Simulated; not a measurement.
{"formula": "KRhP", "space_group": "P4/nmm", "property": "orbital make-up of the electronic states", "method": {"name": "r²SCAN+rVV10, with Löwdin's projections of the states", "program": "our DFT code", "known_error": "In our tests on 61 crystals, our DFT code and VASP agreed within 0.05 eV on a centre and 1 point on a share nine times in ten, but another choice of orbitals often changes a share by 10 to 60% of itself, and typically moves a centre by 0.1 eV, or by 0.3 for an early metal's d and 0.7 for a metal's p."}, "notes": ["Our DFT code projects the states on free atoms' orbitals, made orthogonal by Löwdin's method, and our own script averages over energy, so counts and shares are approximate.", "A shell's centre is the mean energy of the middle 80% of its filled states, over all its element's atoms, and its marks are the means around their 10% and 90% points. Its count includes its share of the bonds, so a formally empty shell has one too.", "Energies are from the Fermi level, and states are counted down to −12 eV, or −17 for K 3p and P 3p. A shell may have gaps between its marks, so its centre is a mean and needn't be a level. Weight in a distant band can pull a mark far out, and the centre too.", "Densities of states are of both spins, and are converged to about 5%, except beside narrow peaks and in dips. Those at the Fermi level are averaged over about 0.1 eV, so beside a steep edge they take in its tail.", "The empty d shell of K isn't projected on, though those of Ca, Sr and Ba are. So the other atoms' figures take in part of that weight, and can read up to about a fifth higher than they would beside one of those three."], "caution": "Some of these results are doubtful; see the notes after them.", "structure": {"origin_choice": 2, "cell": {"a": 3.906, "c": 10.423}, "sites": [["K", "2c", 0.25, 0.25, 0.294], ["Rh", "2a", 0.75, 0.25, 0], ["P", "2c", 0.25, 0.25, 0.8773]], "relaxed_in": "r²SCAN+rVV10", "starting_structure": "a calculated one, made by putting other elements into a structure from the Materials Project or the Crystallography Open Database and relaxing it with the learned potential PET-OMat"}, "values": {"filled_shells": {"K 3p": {"electrons_per_atom": 6.0, "centre_eV": -15.53, "lower_mark_eV": -15.7, "upper_mark_eV": -15.4}, "Rh 4d": {"electrons_per_atom": 8.3, "centre_eV": -3.99, "lower_mark_eV": -6.3, "upper_mark_eV": -2.0}, "P 3p": {"electrons_per_atom": 3.7, "centre_eV": -4.49, "lower_mark_eV": -6.5, "upper_mark_eV": -1.4}}, "states_at_the_fermi_level_per_eV_per_atom": 0.52, "mean_states_per_eV_per_atom_in_ranges_from_the_fermi_level": {"−1.5 to 0 eV": 0.26, "−0.3 to 0 eV": 0.41, "0 to 0.3 eV": 0.49, "0 to 1.5 eV": 0.67}, "shares_at_the_fermi_level_percent": {"Rh 4d": 29, "P 3p": 28, "the rest": 43}, "states_at_the_fermi_level_per_eV_per_atom_of_its_element": {"Rh 4d": 0.46, "P 3p": 0.43}}, "ground_state": {"method": "r²SCAN+rVV10", "program": "our DFT code", "energy_above_hull_meV_per_atom": 0, "magnetic_order": "none"}, "repeats": [{"of": "the analysis of the shells", "report": ["Our own script projected VASP's r²SCAN+rVV10 states of our DFT code's structure on free atoms' orbitals, made orthogonal by Löwdin's method, so counts and shares are approximate.", "Filled states per atom, of the shells that this analysis covers, with their centre, and in brackets their mean energies around the 10% and the 90% mark: K 3p, 6.0 electrons at −15.55 eV (−15.68 to −15.47); Rh 4d, 8.3 electrons at −3.99 eV (−6.33 to −1.98); P 3p, 3.7 electrons at −4.50 eV (−6.47 to −1.38).", "Energies are from the Fermi level, and states are counted down to −12 eV, or −17 for K 3p and P 3p. A shell may have gaps between its marks, and a little weight in a distant band can pull either one far out."]}, {"of": "the analysis of the Fermi level", "report": ["Our own script projected VASP's r²SCAN+rVV10 states of our DFT code's structure on free atoms' orbitals, made orthogonal by Löwdin's method, so counts and shares are approximate.", "States at the Fermi level, per eV and per atom of each element: Rh 4d 0.464 and P 3p 0.439. So the states there are 29% Rh 4d, 28% P 3p and 43% in other orbitals.", "All the states, of both spins, per eV and atom: 0.524 at the Fermi level. Below it they average 0.409 over 0.3 eV and 0.255 over 1.5 eV, and above it 0.490 and 0.675.", "Within 1.5 eV of the Fermi level, and averaged over about 0.1 eV, that density is highest (0.88) at +0.40 eV. It is lowest (0.17) at −1.30 eV.", "The empty d shell of K isn't projected on, though those of Ca, Sr and Ba are. So the other atoms' figures take in part of that weight, and can read up to about a fifth higher than they would beside one of those three."]}], "notes_on_the_results": {"notes": ["Within 1.5 eV of the Fermi level the density of states, per eV and atom and averaged over about 0.1 eV, is highest (0.88) at +0.40 eV. Within 1.5 eV of the Fermi level it is lowest (0.17) at −1.30 eV.", "The rest of the states lies in shells that aren't named, such as most elements' outer s, or in no orbital, as between the atoms. At the Fermi level it is so large that the named shells are a poor description. Most metals' empty p shells aren't projected on, so their neighbours' counts and shares take in part of that weight."]}, "run_times": {"this_property": ["Our DFT code, r²SCAN+rVV10 single point with density of states (6 atoms, 324 k-points, 2,023-point k-mesh for the density of states): 11 s on 16 vCPUs (Intel Xeon)."]}}